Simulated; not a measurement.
{"series": "Planar faults in wurtzite ZnS", "what_changes": "the fault or slip", "about": "These values are gathered from the members' own records, and the series may have further members that aren't given here. A pair of members is compared in the methods that have both. The methods disagree on it if two put it in opposite orders, each by more than any stated margin, and it's otherwise too close to tell if one is within that margin. Signs are counted likewise. A percentage is null where the mean size is within the margin. Agreement between methods doesn't show that they're right.", "quantities": [{"quantity": "the fault's energy, in mJ/m²", "methods_and_checks": [{"for": ["I1 stacking fault on (0 0 0 1)", "I2 stacking fault on (0 0 0 1)", "I3 (T2) stacking fault on (0 0 0 1)", "extrinsic stacking fault on (0 0 0 1)", "inclusion of four cubically stacked layers on (0 0 0 1)"], "about": "r²SCAN relaxed a member in the DFT code, with plane waves and PAW, and any other functional is a single point on that structure, scaled to its own volume but for HSE06 and TASK. Against measured intrinsic, I2 and single Shockley faults in 20 semiconductors, the median error was 10% (6 mJ/m²) in r²SCAN, 11% in HSE06, 18% in PBEsol and 29% in LDA. r²SCAN missed by a factor of 1.7 to 4.6 in ZnO, where it was low, and in GaN, InN, BeO, ZnS and ZnSe, where it was high. Other stackings' energies weren't checked."}, {"for": ["inversion domain boundary of Holt's type on (1 0 -1 0)", "inversion domain boundary of the type IDB* on (1 0 -1 0)", "inversion domain boundary of the type IDB* on (1 1 -2 0)", "prismatic stacking fault on (1 1 -2 0), with a shift of 1/2[1 -1 0 1]"], "about": "r²SCAN relaxed a member in the DFT code, with plane waves and PAW, and any other functional is a single point on that structure, scaled to its own volume but for HSE06 and TASK. Boundaries of this sort haven't been checked against measurements."}], "members": [{"member": "I1 stacking fault on (0 0 0 1)", "r2SCAN": -6.9, "HSE06": -3.6, "PBEsol": -7.3, "LDA": -9.4}, {"member": "I2 stacking fault on (0 0 0 1)", "r2SCAN": -13.3, "HSE06": -6.6, "PBEsol": -14.0, "LDA": -18.0}, {"member": "I3 (T2) stacking fault on (0 0 0 1)", "r2SCAN": -13.8, "HSE06": -7.1, "PBEsol": -14.7, "LDA": -18.8}, {"member": "extrinsic stacking fault on (0 0 0 1)", "r2SCAN": -19.6, "HSE06": -9.6, "PBEsol": -20.6, "LDA": -26.4}, {"member": "inclusion of four cubically stacked layers on (0 0 0 1)", "r2SCAN": -26.0, "HSE06": -12.7, "PBEsol": -27.2, "LDA": -34.9}, {"member": "inversion domain boundary of Holt's type on (1 0 -1 0)", "note": "In LDA the DFT code warned of uncompensated_moments. This boundary is only metastable. Another start ended as another structure, of lower energy.", "r2SCAN": 2294.0, "HSE06": 2316.0, "PBEsol": 2148.0, "LDA": 2235.0}, {"member": "inversion domain boundary of the type IDB* on (1 0 -1 0)", "r2SCAN": 155.0, "HSE06": 146.0, "PBEsol": 156.0, "LDA": 179.0}, {"member": "inversion domain boundary of the type IDB* on (1 1 -2 0)", "r2SCAN": 182.0, "HSE06": 172.0, "PBEsol": 184.0, "LDA": 211.0}, {"member": "prismatic stacking fault on (1 1 -2 0), with a shift of 1/2[1 -1 0 1]", "r2SCAN": 392.0, "HSE06": 364.0, "PBEsol": 370.0, "LDA": 418.0}], "agreement": {"margin": 2.0, "all methods": {"on_each_member's_sign": {"agree": 9, "disagree": 0}, "on_each_pair's_order": {"agree": 35, "disagree": 0, "too_close_to_tell": 1}}, "HSE06 against r2SCAN": {"on_each_member's_sign": {"agree": 9, "disagree": 0}, "on_each_pair's_order": {"agree": 35, "disagree": 0, "too_close_to_tell": 1}, "mean_difference": 1.67, "mean_absolute_difference_as_percent_of_the_mean_size": 3.5, "mean_absolute_difference_in_changes_between_members_as_percent_of_their_mean_size": 2.8}, "PBEsol against r2SCAN": {"on_each_member's_sign": {"agree": 9, "disagree": 0}, "on_each_pair's_order": {"agree": 35, "disagree": 0, "too_close_to_tell": 1}, "mean_difference": -18.8, "mean_absolute_difference_as_percent_of_the_mean_size": 5.6, "mean_absolute_difference_in_changes_between_members_as_percent_of_their_mean_size": 6.0}, "LDA against r2SCAN": {"on_each_member's_sign": {"agree": 9, "disagree": 0}, "on_each_pair's_order": {"agree": 35, "disagree": 0, "too_close_to_tell": 1}, "mean_difference": -0.878, "mean_absolute_difference_as_percent_of_the_mean_size": 5.3, "mean_absolute_difference_in_changes_between_members_as_percent_of_their_mean_size": 4.7}}}, {"quantity": "the narrowing of the gap in the repeated cell, in eV", "methods_and_checks": ["Repeating the fault confines an edge that it doesn't bind, which lessens a narrowing or makes it negative. A lone fault has no such part. r²SCAN relaxed a member in the DFT code, with plane waves and PAW, and any other functional is a single point on that structure, scaled to its own volume but for HSE06 and TASK. Against 12 measured falls of an exciton's energy at stacking faults, HSE06's narrowing had a median error of 23% (0.03 eV). It was within 15% for six of seven faults in 4H-SiC and 78% too large for the (4,1) fault, and 31 to 52% too small in GaN, ZnO and GaAs. Other boundaries' levels weren't checked. Cells half as long again moved five narrowings by 0.02 eV (14%) on average, and more than doubled 3C-SiC's, which is polar."], "members": [{"member": "I1 stacking fault on (0 0 0 1)", "HSE06": 0.005, "r2SCAN": 0.006, "TASK": 0.009}, {"member": "I2 stacking fault on (0 0 0 1)", "HSE06": 0.012, "r2SCAN": 0.012, "TASK": 0.02}, {"member": "I3 (T2) stacking fault on (0 0 0 1)", "HSE06": 0.011, "r2SCAN": 0.011, "TASK": 0.018}, {"member": "extrinsic stacking fault on (0 0 0 1)", "HSE06": 0.018, "r2SCAN": 0.019, "TASK": 0.032}, {"member": "inclusion of four cubically stacked layers on (0 0 0 1)", "HSE06": 0.025, "r2SCAN": 0.025, "TASK": 0.044}, {"member": "inversion domain boundary of the type IDB* on (1 0 -1 0)", "HSE06": -0.019, "r2SCAN": -0.016, "TASK": -0.02}, {"member": "inversion domain boundary of the type IDB* on (1 1 -2 0)", "HSE06": -0.019, "r2SCAN": -0.016, "TASK": -0.021}, {"member": "prismatic stacking fault on (1 1 -2 0), with a shift of 1/2[1 -1 0 1]", "HSE06": 0.054, "r2SCAN": 0.052, "TASK": 0.056}], "agreement": {"margin": 0.01, "all methods": {"on_each_member's_sign": {"agree": 7, "disagree": 0, "too_close_to_tell": 1}, "on_each_pair's_order": {"agree": 21, "disagree": 0, "too_close_to_tell": 7}}, "r2SCAN against HSE06": {"on_each_member's_sign": {"agree": 7, "disagree": 0, "too_close_to_tell": 1}, "on_each_pair's_order": {"agree": 21, "disagree": 0, "too_close_to_tell": 7}, "mean_difference": 0.00075, "mean_absolute_difference_as_percent_of_the_mean_size": 6.1, "mean_absolute_difference_in_changes_between_members_as_percent_of_their_mean_size": 7.0}, "TASK against HSE06": {"on_each_member's_sign": {"agree": 7, "disagree": 0, "too_close_to_tell": 1}, "on_each_pair's_order": {"agree": 21, "disagree": 0, "too_close_to_tell": 7}, "mean_difference": 0.00637, "mean_absolute_difference_as_percent_of_the_mean_size": 35.0, "mean_absolute_difference_in_changes_between_members_as_percent_of_their_mean_size": 31.5}}}]}